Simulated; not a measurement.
{"formula": "LiTbGe", "space_group": "P-62m", "property": "dilute substitutional solute", "of": {"solute": "Au"}, "method": {"name": "r²SCAN supercell, relaxed in a fixed cell and corrected for its strain", "program": "our DFT code", "known_error": "In pure non-magnetic metals, plain r²SCAN missed 22 measured heats of solution by 0.13 eV on average and up to 0.5, 32 changes of volume by 0.6 Å³ and up to 3.8, with transition metals' the worst, and 18 bindings with a vacancy by 0.07 eV and up to 0.2, and all three heats at saturation were 0.3 to 0.7 eV too high; no compound was checked."}, "notes": ["One atom of Au took the place of one of Ge or Li or Tb in a supercell of 54 atoms that repeats every 11.1 Å, and the atoms were relaxed in the fixed cell. Each of four unlike sites was calculated.", "No site between the atoms was calculated. Each cell was relaxed again after the Au had been pushed 0.3 Å off its place, so that no symmetry could hold it. That gained no more than 0.02 eV. A lower form may still have been missed. Zero-point motion and the entropy of vibrations are left out. The 4f electrons of Tb are held in the core, so their moments are left out, and their number can't change.", "An element's sites are numbered in the order in which the structure lists them.", "The remaining notes are on the crystal's structure and ground state.", "Tb is calculated as trivalent, with its 4f electrons held in the core, so their moment and levels are left out. Its PAW file is pslibrary's, regenerated with an added f projector that was set by agreement with VASP."], "caution": "Some of these results are doubtful; see the notes after them.", "structure": {"cell": {"a": 7.089, "c": 4.245}, "sites": [["Li", "3f", 0.2328, 0, 0], ["Tb", "3g", 0.5782, 0, 0.5], ["Ge", "1b", 0, 0, 0.5], ["Ge", "2c", "1/3", "2/3", 0]], "relaxed_in": "r²SCAN", "starting_structure": "a calculated one from the Materials Project"}, "values": {"replaces": "Ge", "site": ["Ge", "1b", 0, 0, 0.5], "heat_of_solution_from_its_element_eV": -1.84, "chemical_potential_of_the_replaced_atom_for_that_heat_from_its_element_eV": -2.46, "replaces_at_saturation": "Li", "heat_of_solution_at_saturation_eV": -0.22, "change_of_volume_Å3_per_solute_atom": 3.1}, "ground_state": {"method": "r²SCAN", "program": "our DFT code", "energy_above_hull_meV_per_atom": 0, "magnetic_order_without_4f_moments": "none"}, "notes_on_the_results": {"notes": ["Its heat of solution on Ge1 is −1.84 eV, counted from fcc Au (space group Fm-3m), so dissolving it gives off heat. That is for the growth of the host that favours the solute most, with a chemical potential, counted from the element at 0 K, of −2.46 eV for Ge, in equilibrium with elemental Li and elemental Tb. The heat would be −1.29 eV on Ge2, −1.00 eV on Li and 1.22 eV on Tb, in the growth that favours each. So those differences needn't be site preferences. The Au prefers the site of Ge1 to that of Li by 1.27 eV where the host is grown poorest in Ge, the site of Li to that of Ge1 by 1.10 eV where it is poorest in Li, and the site of Li to that of Ge1 by 1.09 eV where it is poorest in Tb. At saturation the heat on Li is −0.22 eV, with chemical potentials, counted from the elements at 0 K, of −0.71 eV for Au and −0.36 eV for Li, in equilibrium with solid TbAuGe from the Materials Project. With little or no cost even then, it may dissolve far beyond the dilute limit, or form a compound that isn't listed.", "With the Au on Ge1, relaxing moves the nearest atoms: 6 Li by 0.01 Å outwards; 3 Tb by 0.04 Å outwards. The Au stays on the site, and as nearest neighbours has 6 Li at 2.70 Å and 3 Tb at 3.04 Å. By the cell's stress and the host's bulk modulus, each atom of Au would swell the crystal by 3.1 Å³, or 15% of a mean atom's volume. This state has no moments, and no run started with one on the solute.", "On Ge2 the Au would change the volume by +2.7 Å³, and has 3 Li at 2.83 Å and 6 Tb at 3.05 Å. On Li it would change the volume by −2.4 Å³, and has 4 Ge at 2.75 to 2.79 Å, 2 Li at 2.91 Å and 2 Tb at 3.15 Å. On Tb it would change the volume by −5.7 Å³, ends 0.84 Å off the site, and has 3 Li at 2.66 to 3.10 Å and 3 Ge at 2.69 to 2.71 Å.", "Only the neutral solute was calculated. The host's bands only touch or overlap slightly, so the real crystal may have a gap, and a charged solute may then cost less.", "The remaining notes are on the crystal's structure and ground state.", "The ground state's bands, in r²SCAN, touch or overlap only slightly, and that functional can close a real gap."]}, "run_times": {"this_property": ["Choice of a supercell: 2 s on 16 vCPUs (Intel Xeon).", "Our DFT code, r²SCAN single point, 7 runs: from 52 s (9 atoms, 1,050 k-points) to 4.5 min (54 atoms, 175 k-points) on 16 vCPUs (Intel Xeon), summing to 18 min.", "Our DFT code, r²SCAN relaxation in a fixed cell, 12 runs (54 atoms, 3×3×3 k-mesh): from 31 s (4 steps) to 4.0 min (9 steps) on 16 vCPUs, summing to 22 min.", "Together these used 11 vCPU-hours.", "Its runs, timed or not, include those on the perfect crystal, but not any shared ones behind its elements' energies and its competing phases."]}}